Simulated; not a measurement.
{"series": "Guests making the same hops into vacancies of amorphous Ir₄₅Ta₅₅, in which only the guest changes", "guest": "Au", "host": "amorphous Ir₄₅Ta₅₅", "what": "One Au atom on a site of Ir or Ta, hopping into a vacancy of that site's element beside it. A real glass needn't diffuse by vacancies, which can close up, above all when it's warm.", "method": "Plane-wave PAW DFT in our DFT code, in neutral cells at the host's own lattice, with a Gaussian smearing of 0.1 eV and no vibrational terms. r²SCAN relaxed the atoms to about 0.025 eV/Å, and ran climbing-image elastic bands to 0.06, at the one k-point (¼, ¼, ¼) and without the program's default test that a top has only one unstable direction. Its energies are single points with a search for lower electronic states, on a shifted 2×2×2 mesh, with a smooth cutoff centred on 570 eV, and are extrapolated to no smearing. PBEsol and RPBE have the same structures, scaled to the host's volume in that functional, with no relaxation or search of their own, so a very low barrier can come out negative. They start from r²SCAN's state, or for a foreign guest from V to Ni afresh, with a moment on it.", "search": "The learned potential PET-MAD-S 1.6 tried 24 random vacancies, each with up to three of its nearest like atoms. 20 stayed open at both ends of a hop with a barrier, and each took its easiest such hop. r²SCAN ran 12 of them for the host's own atom, and these are among those that it confirmed. So they aren't a fair sample of all its sites, and probably favour that atom over a guest. A guest starts from that atom's band. The potential also relaxed three bowed paths for it, and r²SCAN ran the lowest that went another way, if that was about as low. Other neighbours' hops, and the vacancy's way back round the guest, weren't tried.", "definitions": "The substitution energy is that of exchanging a host atom for the guest, with both elements as reservoirs. It and the binding count from any lower state to which the host relaxed once its atom was put back (host_settled_by_eV). A vacancy's formation energy is against its own element too. The binding is positive where the guest makes the vacancy cheaper to form. The barrier is the path's top over its start. The activation over the host's own atom is the guest's barrier, less that atom's on the same hop and less the binding. An element's reference is its crystal, relaxed in each functional: face-centred cubic Au; face-centred cubic Ir; body-centred cubic Ta. A rate is (kT/h) exp(−barrier/kT), with that prefactor assumed, for a guest that is already at the start. It ignores the hop back, and so is no rate of diffusion. Neighbours lie within 0.45 Å of the sum of the two covalent radii. Charges and volumes are Bader's, and are null where the program warned of unstable basins at or beside the guest, and for Be, whose charges proved erratic. Moments are Hirshfeld's, and in a host that is otherwise no magnet a small one on the cell alone may be an artefact. atoms_near lists those within 3.6 Å of the guest, by their x, y and z from it in Å. band is at the one k-point, and gives each image's distance of the guest from its start in Å, and its energy in eV. Of the other bands, an unfinished one was usually stopped as too high, so its top is no saddle, and one to no well ends under 0.05 eV below its top. band's_warnings are the program's own codes. estimated_change_at_a_relaxed_volume_eV comes from the pressures and the bulk modulus, and isn't included in any value.", "lab_check": "This missed its check. In 14 cases in glasses of metals alone, changes between guests in the main method's mean activation over the host's own atom were set against those in measured activation energies of diffusion (Hahn et al., 1987; Dörner and Mehrer, 1991; Sharma et al., 1994; Faupel et al., 2003). They were off by a mean of 0.28 eV, or 99% of their measured size, and 3 of the 6 over 0.3 eV had the right sign. No barrier, binding, substitution energy or vacancy's energy was checked by itself.", "known_errors": "Sites differ, and one guest's barriers in one host scatter by a median 60% of their mean. A missed path leaves a barrier too high. Twice as many bowed paths from another seed moved 48 barriers by a mean of 0.000 eV (0.0% of their mean size). Going from the one k-point to the mesh moved 1309 barriers of voids and vacancies by a mean of 0.05 eV (5% of their mean size), and a 3×3×3 mesh then moved 16 voids' barriers by a mean of 0.02 eV (1% of their mean size). VASP's r²SCAN, on the same structures, differed from 23 barriers by a mean of 0.005 eV (0.5% of their mean size). The test of a top's order left 13 voids' barriers unchanged, 12 of them in metallic glasses. Three more, in trial cells of nitrides, gave no comparison, as the repeat found a lower start. No larger cell was tried.", "the_host": {"cells": "3 periodic cells with no surface, chosen from four or five for a low energy and no strong Bragg peak, though so small a cell can be partly ordered or demixed. Learned potentials quenched them from the melt (NEP89, under 1 GPa, at about 40 and 100 K/ps; PET-MAD-S 1.6 at about 70 K/ps). The learned PET-MAD-S 1.6 annealed each briefly and kept whichever of 630 or more local disturbances, swaps of unlike atoms among them, lowered it, and r²SCAN relaxed it to about zero stress. Such a glass can still settle further, and a deposited film can be more porous, less pure or crystalline.", "atoms_in_a_cell": {"Ir": 45, "Ta": 55}, "in_r²SCAN_without_spin": {"density_g_cm3": 18.39, "one_cell's_rough_bulk_modulus_GPa": 260, "states_at_the_Fermi_level_per_eV_and_atom": 0.63, "mean_Bader_charges_e": {"Ir": -1.43, "Ta": 1.17}}}, "over_the_hops": {"on_Ir_sites": {"substitution_energy_eV": {"count": 2, "mean": {"r²SCAN": 1.25, "PBEsol": 1.03, "RPBE": 1.19}, "r²SCAN's_range": [1.09, 1.41], "r²SCAN's_standard_error": 0.16, "methods'_agreement_beyond_0.05_eV": {"on_each_member's_sign": {"agree": 2, "disagree": 0}, "on_each_pair's_order": {"agree": 1, "disagree": 0}}}, "binding_to_the_vacancy_eV": {"count": 2, "mean": {"r²SCAN": 0.14, "PBEsol": 0.12, "RPBE": 0.14}, "r²SCAN's_range": [0.12, 0.17], "r²SCAN's_standard_error": 0.03, "methods'_agreement_beyond_0.05_eV": {"on_each_member's_sign": {"agree": 2, "disagree": 0}, "on_each_pair's_order": {"agree": 0, "disagree": 0, "too_close_to_tell": 1}}}, "barrier_eV": {"count": 2, "mean": {"r²SCAN": 0.8, "PBEsol": 0.88, "RPBE": 0.7}, "r²SCAN's_range": [0.59, 1.0], "r²SCAN's_standard_error": 0.2, "methods'_agreement_beyond_0.05_eV": {"on_each_member's_sign": {"agree": 2, "disagree": 0}, "on_each_pair's_order": {"agree": 1, "disagree": 0}}}, "activation_over_the_host's_own_atom_eV": {"count": 2, "mean": {"r²SCAN": -0.41, "PBEsol": -0.39, "RPBE": -0.42}, "r²SCAN's_range": [-0.48, -0.34], "r²SCAN's_standard_error": 0.07, "methods'_agreement_beyond_0.05_eV": {"on_each_member's_sign": {"agree": 2, "disagree": 0}, "on_each_pair's_order": {"agree": 1, "disagree": 0}}}}, "on_Ta_sites": {"substitution_energy_eV": {"count": 2, "mean": {"r²SCAN": 0.97, "PBEsol": 0.76, "RPBE": 0.92}, "r²SCAN's_range": [0.68, 1.25], "r²SCAN's_standard_error": 0.28, "methods'_agreement_beyond_0.05_eV": {"on_each_member's_sign": {"agree": 2, "disagree": 0}, "on_each_pair's_order": {"agree": 1, "disagree": 0}}}, "binding_to_the_vacancy_eV": {"count": 1, "mean": {"r²SCAN": -0.08, "PBEsol": -0.05, "RPBE": -0.04}, "methods'_agreement_beyond_0.05_eV": {"on_each_member's_sign": {"agree": 0, "disagree": 0, "too_close_to_tell": 1}}}, "barrier_eV": {"count": 1, "mean": {"r²SCAN": 0.09, "PBEsol": 0.07, "RPBE": 0.06}, "methods'_agreement_beyond_0.05_eV": {"on_each_member's_sign": {"agree": 1, "disagree": 0}}}, "activation_over_the_host's_own_atom_eV": {"count": 1, "mean": {"r²SCAN": -0.63, "PBEsol": -0.56, "RPBE": -0.64}, "methods'_agreement_beyond_0.05_eV": {"on_each_member's_sign": {"agree": 1, "disagree": 0}}}}}, "hops": [{"hop": 1, "cell": 1, "between_sites_of": "Ta", "no_barrier": "From both sites the guest relaxed to within 1 Å of one place, so it makes no hop between them.", "no_binding": "The guest's places with and without the vacancy are 1.8 Å apart, so the difference between two sites would count as binding.", "doubts": ["At the start, the guest lies over 1 Å from its place in the hop of the host's own atom."], "substitution_energy_eV": {"r²SCAN": 0.68, "PBEsol": 0.52, "RPBE": 0.66}, "barrier_of_the_host's_own_atom_eV": {"r²SCAN": 0.3, "PBEsol": 0.21, "RPBE": 0.27}, "vacancy's_formation_energy_with_no_guest_eV": {"r²SCAN": 1.76, "PBEsol": 1.9, "RPBE": 1.63}, "in_r²SCAN": {"with_no_vacancy": {"distance_from_the_site_Å": 0.1, "neighbours": {"Ir": {"count": 5, "shortest_Å": 2.64, "mean_Å": 2.72}, "Ta": {"count": 6, "shortest_Å": 2.68, "mean_Å": 2.9}}, "charge_e": -0.91, "volume_Å³": 18.3, "moment_μB": 0.0}, "at_the_start": {"neighbours": {"Ir": {"count": 5, "shortest_Å": 2.72, "mean_Å": 2.91}, "Ta": {"count": 4, "shortest_Å": 2.84, "mean_Å": 2.93}}, "charge_e": -0.52, "volume_Å³": 20.7, "moment_μB": 0.0, "atoms_near": "Ir 1.73 2.06 -0.41; Ir -0.79 2.68 0.32; Ta -0.91 -2.05 1.75; Ta -0.70 -2.55 -1.11; Ir 1.69 -2.31 0.24; Ta -2.14 0.62 1.85; Ir -2.73 -1.12 -0.07; Ta 3.09 0.00 0.29; Ir -2.66 1.36 -1.19; Ir 0.00 2.23 -2.35; Ir 0.11 1.82 2.94; Ir -0.98 -1.15 -3.23"}}}, {"hop": 2, "cell": 1, "between_sites_of": "Ta", "barrier_eV": {"r²SCAN": 0.09, "PBEsol": 0.07, "RPBE": 0.06}, "end_over_start_eV": {"r²SCAN": -0.33, "PBEsol": -0.27, "RPBE": -0.29}, "substitution_energy_eV": {"r²SCAN": 1.25, "PBEsol": 1.0, "RPBE": 1.18}, "binding_to_the_vacancy_eV": {"r²SCAN": -0.08, "PBEsol": -0.05, "RPBE": -0.04}, "activation_over_the_host's_own_atom_eV": {"r²SCAN": -0.63, "PBEsol": -0.56, "RPBE": -0.64}, "barrier_of_the_host's_own_atom_eV": {"r²SCAN": 0.8, "PBEsol": 0.68, "RPBE": 0.75}, "vacancy's_formation_energy_with_no_guest_eV": {"r²SCAN": 2.48, "PBEsol": 2.58, "RPBE": 2.29}, "log10_of_the_hop's_rate_per_s": {"100 °C": {"r²SCAN": 11.7, "PBEsol": 11.9, "RPBE": 12.1, "spread": 0.4}, "400 °C": {"r²SCAN": 12.5, "PBEsol": 12.6, "RPBE": 12.7, "spread": 0.2}}, "in_r²SCAN": {"with_no_vacancy": {"distance_from_the_site_Å": 0.0, "neighbours": {"Ir": {"count": 4, "shortest_Å": 2.7, "mean_Å": 2.78}, "Ta": {"count": 8, "shortest_Å": 2.74, "mean_Å": 2.9}}, "charge_e": -1.14, "volume_Å³": 19.0, "moment_μB": 0.0}, "at_the_start": {"neighbours": {"Ir": {"count": 4, "shortest_Å": 2.72, "mean_Å": 2.8}, "Ta": {"count": 7, "shortest_Å": 2.75, "mean_Å": 2.97}}, "charge_e": -0.85, "volume_Å³": 20.9, "moment_μB": 0.0, "atoms_near": "Ir 2.18 -0.69 -1.48; Ta -1.82 1.67 -1.20; Ir -0.45 -1.09 2.51; Ir -1.19 1.72 1.90; Ta 1.92 -1.72 1.23; Ir -0.40 -0.53 -2.81; Ta 0.69 2.77 0.54; Ta -2.75 -0.17 1.08; Ta 2.76 1.09 0.38; Ta 1.05 1.87 -2.19; Ta 1.39 0.89 2.85"}, "at_the_top": {"neighbours": {"Ir": {"count": 4, "shortest_Å": 2.75, "mean_Å": 2.83}, "Ta": {"count": 7, "shortest_Å": 2.75, "mean_Å": 3.07}}, "charge_e": -0.73, "volume_Å³": 21.2, "moment_μB": 0.0, "atoms_near": "Ir -0.18 -0.71 2.65; Ir -0.16 -0.18 -2.74; Ta -1.56 2.01 -1.05; Ir 2.40 -0.36 -1.32; Ta -2.54 0.18 1.25; Ta 2.15 -1.33 1.35; Ir -0.97 2.08 2.03; Ta -2.60 -0.93 -1.60; Ta 0.88 3.08 0.65; Ta 1.28 2.22 -2.07; Ta 2.94 1.43 0.49"}, "moving_most_across_the_top": "the guest", "at_the_end": {"neighbours": {"Ir": {"count": 5, "shortest_Å": 2.85, "mean_Å": 2.98}, "Ta": {"count": 7, "shortest_Å": 2.88, "mean_Å": 3.14}}, "charge_e": -0.64, "volume_Å³": 21.1, "moment_μB": 0.0}, "jump_Å": 1.91, "neighbours_left_behind": 5, "other_atoms_that_moved_over_1_Å": [], "band": [[0.0, 0.0], [0.4, 0.05], [0.9, -0.03], [1.2, -0.13], [1.5, -0.26], [1.7, -0.36], [1.9, -0.42]], "moved_with_spin": false, "rise_in_the_cell's_pressure_from_start_to_top_GPa": -0.2, "estimated_change_at_a_relaxed_volume_eV": {"barrier": -0.01}}}, {"hop": 3, "cell": 2, "between_sites_of": "Ir", "barrier_eV": {"r²SCAN": 1.0, "PBEsol": 1.12, "RPBE": 0.87}, "end_over_start_eV": {"r²SCAN": -0.69, "PBEsol": -0.51, "RPBE": -0.65}, "substitution_energy_eV": {"r²SCAN": 1.41, "PBEsol": 1.19, "RPBE": 1.32}, "binding_to_the_vacancy_eV": {"r²SCAN": 0.17, "PBEsol": 0.11, "RPBE": 0.16}, "activation_over_the_host's_own_atom_eV": {"r²SCAN": -0.48, "PBEsol": -0.44, "RPBE": -0.48}, "barrier_of_the_host's_own_atom_eV": {"r²SCAN": 1.31, "PBEsol": 1.44, "RPBE": 1.19}, "vacancy's_formation_energy_with_no_guest_eV": {"r²SCAN": 3.1, "PBEsol": 3.02, "RPBE": 2.92}, "log10_of_the_hop's_rate_per_s": {"100 °C": {"r²SCAN": -0.6, "PBEsol": -2.2, "RPBE": 1.2, "spread": 3.4}, "400 °C": {"r²SCAN": 5.7, "PBEsol": 4.8, "RPBE": 6.7, "spread": 1.9}}, "in_r²SCAN": {"with_no_vacancy": {"distance_from_the_site_Å": 0.1, "neighbours": {"Ir": {"count": 6, "shortest_Å": 2.68, "mean_Å": 2.83}, "Ta": {"count": 6, "shortest_Å": 2.75, "mean_Å": 2.84}}, "charge_e": -0.91, "volume_Å³": 18.1, "moment_μB": 0.0}, "at_the_start": {"neighbours": {"Ir": {"count": 4, "shortest_Å": 2.75, "mean_Å": 2.87}, "Ta": {"count": 6, "shortest_Å": 2.69, "mean_Å": 2.81}}, "charge_e": -1.1, "volume_Å³": 20.8, "moment_μB": 0.0, "atoms_near": "Ta 1.00 1.76 -1.77; Ta 2.48 -0.61 0.88; Ta -1.35 -0.75 -2.26; Ir -2.02 -1.75 0.61; Ir 1.09 2.37 0.88; Ta 0.54 -2.77 -0.21; Ta -2.76 0.67 0.22; Ir -0.10 -1.74 2.34; Ta 0.71 0.62 2.92; Ir -1.26 2.77 -0.47; Ir -1.37 2.12 2.25"}, "at_the_top": {"neighbours": {"Ir": {"count": 1, "shortest_Å": 3.01, "mean_Å": 3.01}, "Ta": {"count": 7, "shortest_Å": 2.63, "mean_Å": 2.92}}, "charge_e": -1.19, "volume_Å³": 22.6, "moment_μB": 0.0, "atoms_near": "Ta 0.11 2.41 -1.05; Ta 1.83 -0.40 1.89; Ta -2.25 -0.46 -1.44; Ta -0.11 -2.62 0.76; Ta 2.21 -0.90 -1.63; Ir 0.26 2.51 1.64; Ir -2.61 -1.33 1.41; Ta -0.03 0.25 -3.39; Ta 2.78 1.93 0.60; Ta -0.06 -2.84 -2.14"}, "moving_most_across_the_top": "the guest", "at_the_end": {"neighbours": {"Ir": {"count": 1, "shortest_Å": 2.89, "mean_Å": 2.89}, "Ta": {"count": 9, "shortest_Å": 2.65, "mean_Å": 2.87}}, "charge_e": -1.7, "volume_Å³": 23.2, "moment_μB": 0.0}, "jump_Å": 2.37, "neighbours_left_behind": 6, "other_atoms_that_moved_over_1_Å": ["Ir 1.2"], "band": [[0.0, 0.0], [0.0, 0.04], [0.0, 0.02], [0.2, 0.18], [0.5, 0.48], [1.2, 0.93], [1.9, 0.5], [2.2, -0.05], [2.3, -0.46], [2.3, -0.54], [2.4, -0.65]], "moved_with_spin": false, "rise_in_the_cell's_pressure_from_start_to_top_GPa": 0.73, "estimated_change_at_a_relaxed_volume_eV": {"barrier": 0.01}}}, {"hop": 4, "cell": 3, "between_sites_of": "Ir", "barrier_eV": {"r²SCAN": 0.59, "PBEsol": 0.64, "RPBE": 0.53}, "end_over_start_eV": {"r²SCAN": 0.36, "PBEsol": 0.38, "RPBE": 0.34}, "substitution_energy_eV": {"r²SCAN": 1.09, "PBEsol": 0.88, "RPBE": 1.05}, "binding_to_the_vacancy_eV": {"r²SCAN": 0.12, "PBEsol": 0.13, "RPBE": 0.12}, "activation_over_the_host's_own_atom_eV": {"r²SCAN": -0.34, "PBEsol": -0.33, "RPBE": -0.36}, "barrier_of_the_host's_own_atom_eV": {"r²SCAN": 0.81, "PBEsol": 0.84, "RPBE": 0.77}, "vacancy's_formation_energy_with_no_guest_eV": {"r²SCAN": 2.31, "PBEsol": 2.32, "RPBE": 2.15}, "log10_of_the_hop's_rate_per_s": {"100 °C": {"r²SCAN": 4.9, "PBEsol": 4.3, "RPBE": 5.7, "spread": 1.4}, "400 °C": {"r²SCAN": 8.7, "PBEsol": 8.4, "RPBE": 9.2, "spread": 0.8}}, "in_r²SCAN": {"with_no_vacancy": {"distance_from_the_site_Å": 0.2, "neighbours": {"Ir": {"count": 4, "shortest_Å": 2.67, "mean_Å": 2.83}, "Ta": {"count": 7, "shortest_Å": 2.7, "mean_Å": 2.9}}, "charge_e": -1.03, "volume_Å³": 19.6, "moment_μB": 0.0}, "at_the_start": {"neighbours": {"Ir": {"count": 3, "shortest_Å": 2.69, "mean_Å": 2.81}, "Ta": {"count": 7, "shortest_Å": 2.7, "mean_Å": 2.91}}, "charge_e": -1.05, "volume_Å³": 20.8, "moment_μB": 0.0, "atoms_near": "Ir -0.23 -0.60 2.62; Ta 1.81 1.02 1.73; Ta 0.43 0.91 -2.51; Ir -1.12 -1.29 -2.10; Ta -0.52 -2.67 0.47; Ta -2.17 1.33 -1.19; Ta -1.07 1.92 1.81; Ir 2.20 1.94 -0.75; Ta 3.10 -0.75 -0.27; Ta 0.05 3.34 -0.41; Ta -3.22 0.21 1.40"}, "at_the_top": {"neighbours": {"Ir": {"count": 4, "shortest_Å": 2.7, "mean_Å": 3.02}, "Ta": {"count": 6, "shortest_Å": 2.61, "mean_Å": 2.91}}, "charge_e": -0.93, "volume_Å³": 21.5, "moment_μB": 0.0, "atoms_near": "Ta 2.57 0.25 0.34; Ta -1.64 -1.81 1.06; Ir -2.08 -0.28 -1.71; Ta -0.50 1.89 -2.08; Ta 1.10 -1.41 2.36; Ta 0.78 2.04 2.01; Ir 1.97 0.90 -2.21; Ir -1.17 0.39 2.86; Ir 1.32 2.86 -0.41; Ta 1.67 -1.90 -2.32; Ta 0.83 -3.44 -0.03"}, "moving_most_across_the_top": "the guest", "at_the_end": {"neighbours": {"Ir": {"count": 2, "shortest_Å": 2.71, "mean_Å": 2.8}, "Ta": {"count": 8, "shortest_Å": 2.61, "mean_Å": 2.95}}, "charge_e": -1.04, "volume_Å³": 21.2, "moment_μB": 0.0}, "jump_Å": 2.06, "neighbours_left_behind": 5, "other_atoms_that_moved_over_1_Å": [], "band": [[0.0, 0.0], [0.1, 0.03], [0.5, 0.23], [0.9, 0.45], [1.4, 0.57], [1.8, 0.45], [2.1, 0.39]], "moved_with_spin": false, "rise_in_the_cell's_pressure_from_start_to_top_GPa": 0.22, "estimated_change_at_a_relaxed_volume_eV": {"barrier": 0.01}}}], "run_times": ["r²SCAN relaxations and elastic bands in our DFT code, for a hop into a vacancy, 3 runs (99 atoms): 33 to 50 s each on one H200.", "searches for lower electronic states, and single points in r²SCAN, PBEsol and RPBE, in our DFT code, 6 runs (99 to 100 atoms): 58 to 162 s each on one H200.", "a search for paths on the learned potential PET-MAD-S 1.6, 4 runs (99 atoms): 165 to 506 s each on 4 vCPUs (AMD EPYC).", "r²SCAN relaxations and elastic bands in our DFT code, for a hop into a vacancy, 5 runs (99 atoms): 21 to 54 s each on one H100.", "searches for lower electronic states, and single points in r²SCAN, PBEsol and RPBE, in our DFT code, 9 runs (99 to 100 atoms): 59 to 188 s each on one H100.", "r²SCAN relaxations in our DFT code, of a guest on the host's site, 4 runs (100 atoms): 358 to 460 s each on 8 vCPUs (AMD EPYC 9755, Intel Xeon).", "r²SCAN relaxation of an element's crystal in our DFT code, 3 runs (1 atoms): 9 to 21 s each on 8 vCPUs (AMD EPYC).", "PBEsol relaxation of an element's crystal in our DFT code, 3 runs (1 atoms): 7 to 34 s each on 8 vCPUs (AMD EPYC, Intel Xeon).", "RPBE relaxation of an element's crystal in our DFT code, 3 runs (1 atoms): 7 to 20 s each on 8 vCPUs (AMD EPYC)."]}